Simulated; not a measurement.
{"step": "H2* → 2 H*", "covered_by": "Si*, 15 in the cell, or 13.5 a nm²", "face": "CoSi₂(111)", "about": "Part of a network of reactions for the thermal atomic layer deposition of CoSi2 on itself. The slab was cut from the crystal at rev-vdW-DF2's lattice (a = 5.349 Å), and is 10.7 Å thick, with its lowest 50% of atoms held and Si outermost. In rev-vdW-DF2 it had the lowest surface energy of 18 endings of 9 low-index faces that aren't polar, each in its smallest cell, at chemical potentials midway between those of the film's equilibria with its two neighbouring solids. In rev-vdW-DF2's tests of this slab with Cl, CO and an adatom, a finer k-mesh than the energies' moved an energy of adsorption by up to 0.02 eV (1.6%), a wider cell (where the site was the same) by 0.01 eV (1.2%), and more held layers by 0.09 eV (7.5%), where the percentages are of those energies' mean size.", "method": "Plane-wave PAW DFT in our DFT code. rev-vdW-DF2 made the structures and vibrations, from starts that learned potentials proposed, and r²SCAN+rVV10, optB88-vdW and RPBE are single points on those structures. optB88-vdW is close kin to rev-vdW-DF2, so their agreement shows little. RPBE has no dispersion, so it binds large fragments too weakly, to the slab and to each other. A star marks what is adsorbed. Energies are electronic, with no zero-point energy unless they say so. PET-MAD ran with D3 dispersion. The slab is Co36Si72, with its lowest 54 atoms held, in a cell of 1.12 nm² by 30 Å, with a dipole correction. Its k-mesh is 2×2 shifted for structures and 3×3 shifted for energies, which are extrapolated from a Gaussian smearing of 0.2 eV. Each energy had a search for lower electronic states. rev-vdW-DF2's also tested for a magnet, and the other methods have spin only where it found one. In a bond or a structure the slab's atoms are marked (s) and the layer's (l), and z is from the slab's highest atom under the layer alone. Atoms count as bonded within 1.22 times the sum of their covalent radii plus 0.1 Å, and hollows of different stacking aren't told apart. Wavenumbers are with the slab held still, so by the reduced mass the stretch of a bond to one of its atoms is too low, by up to about half where that atom is much the lighter. The layer is held still too, so the stretch of a heavy atom's bond to one of its light atoms can be several times too low. The layer serves as the surface. Its atoms stay near their places in the lowest arrangement found in which all touch the slab, and none of the slab's moves by over about 1.8 Å. Each energy is taken against that layer alone. Whatever the equation names is added to the whole layer. Whether such a layer would form, or last at a process's temperature, isn't tested here. Each reactant and product is at its lowest found, in a cell of its own with the whole layer. But H2* was sought by landing the free molecule, so a lower form may lie behind a barrier. A path may pass through such a form, and the values still count from the given one.", "the_layer_alone_in_rev-vdW-DF2": {"copies_by_their_bonds": {"Si to 1 Co and 3 Si": 9, "Si to 1 Si": 6}, "contacts_of_bonding_length_between_copies": {"Si–Si": 18}}, "search": "The learned potential PET-MAD began 18 scans and 40 guesses with the bonds half made, and refined the lowest. DFT tried 3 of its lowest paths, and a lower one may exist. Moves between sites are taken to be faster than the step.", "known_errors": ["Against 15 barriers of small molecules on Ru, Rh, Ir and NiAl, derived from measurements (three are those of functionals that match molecular beams, one of them RPBE), the mean absolute error was 0.41 eV (46% of the mean size) in rev-vdW-DF2, 0.50 (55%) in r²SCAN+rVV10, 0.35 (39%) in optB88-vdW and 0.16 (18%) in RPBE. On average rev-vdW-DF2 put the 7 from the gas 0.56 eV (77%) too low, the 5 splittings on the surface 0.29 eV (31%) too low and the 3 recombinations 0.28 eV (22%) too high. In rev-vdW-DF2, 29 differences between them of over 0.2 eV (0.87 on average) were 58% off, and 86% had the right sign. So rev-vdW-DF2 missed our pass mark (0.2 eV and 25%, with differences under 50% off and 85% right in sign). RPBE met it. Trends between faces are barely tested. No measured case had a halogen, a precursor or a large ligand, or was on Mo or a silicide.", "That check is of clean faces. Among spectators only two values were checked, water's binding among O on Ru and CO's barrier to burning among O on Rh (with 0.44 of a layer, against the measured 0.5), and the mean absolute error was 0.18 eV (20% of the mean size) in rev-vdW-DF2, 0.33 (37%) in r²SCAN+rVV10, 0.18 (21%) in optB88-vdW and 0.27 (30%) in RPBE. These are too few for a pass.", "A lower arrangement may exist. A fragment that is no step's reactant has seldom had such a start.", "Of 161 random states and tops on covered faces, a search twice as long from another seed found one lower by over 0.1 eV for 29 (18%), by 1.12 eV at most, and only a higher one for 25. It found one for 1 of the 2 that had none.", "In 14 random cases with no spin in the narrower cells, VASP's r²SCAN+rVV10 gave the saddles' heights over their two ends within 0.008 eV of this program's on average (1.0% of their mean size), and 0.04 eV at worst."], "outcome": "The top is a saddle that was converged on DFT's forces, with a negative curvature along its mode. DFT relaxations from its two sides gave the structures before and after it. Those could stop at 0.05 eV/Å, so either may be a shelf and no true minimum.", "top_above_the_reactants_eV": {"covered": {"rev-vdW-DF2": 0.67, "r²SCAN+rVV10": 0.58, "optB88-vdW": 0.77, "RPBE": 0.79, "range": "0.21 eV, 30% of their mean size (0.19 eV without RPBE)"}, "clean": {"rev-vdW-DF2": 0.56, "r²SCAN+rVV10": 0.4, "optB88-vdW": 0.62, "RPBE": 0.66}}, "top_above_the_free_molecule_eV": {"covered": {"rev-vdW-DF2": 0.6, "r²SCAN+rVV10": 0.51, "optB88-vdW": 0.68, "RPBE": 0.81, "range": "0.30 eV, 46% of their mean size (0.17 eV without RPBE)", "signs": "agree"}, "clean": {"rev-vdW-DF2": 0.51, "r²SCAN+rVV10": 0.36, "optB88-vdW": 0.55, "RPBE": 0.67}}, "top_above_the_products_eV": {"covered": {"rev-vdW-DF2": 1.38, "r²SCAN+rVV10": 1.55, "optB88-vdW": 1.5, "RPBE": 1.45, "range": "0.17 eV, 12% of their mean size (0.17 eV without RPBE)"}, "clean": {"rev-vdW-DF2": 1.22, "r²SCAN+rVV10": 1.37, "optB88-vdW": 1.17, "RPBE": 1.21}}, "reaction_energy_eV": {"covered": {"rev-vdW-DF2": -0.72, "r²SCAN+rVV10": -0.98, "optB88-vdW": -0.72, "RPBE": -0.66, "range": "0.32 eV, 42% of their mean size (0.26 eV without RPBE)", "signs": "agree"}, "clean": {"rev-vdW-DF2": -0.66, "r²SCAN+rVV10": -0.96, "optB88-vdW": -0.55, "RPBE": -0.55}}, "rise_of_the_top_from_the_clean_face_eV": {"rev-vdW-DF2": 0.09, "r²SCAN+rVV10": 0.15, "optB88-vdW": 0.13, "RPBE": 0.14, "range": "0.06 eV, 47% of their mean size (0.06 eV without RPBE)", "signs": "agree"}, "rates": {"about": "By transition-state theory, at kT/h over the highest in free energy of the top and the two sides, with no tunnelling, diffusion or count of equivalent paths. Where two fragments meet, a constant is per site, and is to be multiplied by both coverages. The adsorbate's atoms vibrate harmonically on a rigid slab, with imaginary modes and those under 50 cm⁻¹ raised to that, which understates the entropy of what is loosely bound. They leave out the layer's own vibrations and the entropy of its arrangements.", "°C": [200, 300, 400], "forward": {"rev-vdW-DF2_zero_point_change_to_the_top_eV": -0.01, "rev-vdW-DF2_prefactor_over_the_top_at_300_°C_per_s": "3.7e+10", "log10_rate_constant_per_s": {"rev-vdW-DF2": [3.7, 4.8, 5.5], "r²SCAN+rVV10": [4.7, 5.6, 6.2], "optB88-vdW": [2.6, 3.9, 4.7], "RPBE": [2.4, 3.7, 4.6], "range": [2.3, 1.9, 1.6], "range_without_RPBE": [2.1, 1.7, 1.5]}}, "backward": {"rev-vdW-DF2_zero_point_change_to_the_top_eV": -0.09, "rev-vdW-DF2_prefactor_over_the_top_at_300_°C_per_s": "9.0e+12", "log10_rate_constant_per_s": {"rev-vdW-DF2": [-0.8, 1.6, 3.3], "r²SCAN+rVV10": [-2.6, 0.1, 2.1], "optB88-vdW": [-2.0, 0.6, 2.5], "RPBE": [-1.5, 1.1, 2.9], "range": [1.8, 1.5, 1.2], "range_without_RPBE": [1.8, 1.5, 1.2]}}, "from_the_gas": {"about": "Of an ideal gas that is trapped at every collision, and then either leaves or takes this step, on 15 sites a nm².", "collisions_per_site_and_s_at_10_Pa": [57000.0, 52000.0, 48000.0], "log10_chance_per_collision": {"rev-vdW-DF2": [-8.1, -7.0, -6.2], "r²SCAN+rVV10": [-7.2, -6.2, -5.5], "optB88-vdW": [-9.0, -7.7, -6.8], "RPBE": [-10.4, -8.9, -7.8], "range": [3.2, 2.7, 2.3], "range_without_RPBE": [1.8, 1.5, 1.3]}}}, "in_rev-vdW-DF2": {"apart": {"H2*": "no bond to the slab", "H*": "H to 1 Si"}, "along_the_path": {"before": {"eV_against_the_top_on_the_structures_mesh": -0.65, "parting_H1–H2_Å": 0.75, "bonded": "no bond to the slab"}, "top": {"eV_against_the_top_on_the_structures_mesh": 0.0, "parting_H1–H2_Å": 0.89, "bonded": "H to 1 Si"}, "after": {"eV_against_the_top_on_the_structures_mesh": -1.08, "parting_H1–H2_Å": 3.41, "bonded": "H to 1 Si (×2)"}}, "at_the_top": {"bonds_to_the_slab_Å": {"H1–Si(l)": [1.87]}, "own_bonds_Å": {"H1–H2": 0.89}, "bader_charge_e": -0.21, "bader_charges_e": {"H1": -0.12, "H2": -0.09}, "work_function_eV": {"the_layer_alone": 5.05, "with_it": 5.0}, "wavenumbers_cm-1": "125 378 661 745 998 1906", "structure_Å": "H1 0.00 0.00 2.36; H2 -0.37 0.79 2.22; Si(l) 0.67 -1.50 1.47"}}, "notes": ["On the clean face, the saddle's mode hardly changes the reacting H–H distance, so it's mainly another motion, such as a turn, a slide or an approach to the slab."], "doubts": ["Some of these results are doubtful; see the notes after them."], "notes_on_the_results": {"doubts": ["On a rigid slab the saddle has no imaginary mode, so its lowest one is left out of the rates."]}, "run_times": ["a search for a fragment's layers with the learned potential PET-MAD (134 atoms): 4,875 s on 16 vCPUs (AMD EPYC).", "anneals by molecular dynamics, and relaxations with a learned potential, and not DFT (123 atoms): 109 s on one shared H100.", "relaxations with a learned potential, and not DFT (123 atoms): 1 s on one shared H100.", "rev-vdW-DF2 relaxation of a slab in our DFT code, 5 runs (123 atoms): 67 to 274 s each on 16 vCPUs (AMD EPYC, Intel Xeon).", "rev-vdW-DF2 single point on a slab in our DFT code, with a search for lower electronic states, 4 runs (123 to 125 atoms): 30 to 419 s each on 16 vCPUs (AMD EPYC).", "a search for a fragment's poses with the learned potential PET-MAD (125 atoms): 305 s on 16 vCPUs (Intel Xeon).", "a search for a step's saddles with the learned potential PET-MAD (125 atoms): 2,547 s on 16 vCPUs (AMD EPYC).", "rev-vdW-DF2 search for a saddle and its ends in our DFT code, with the learned potential PET-MAD choosing the steps (125 atoms): 859 s on 16 vCPUs (AMD EPYC).", "r²SCAN+rVV10 single point on a slab in our DFT code, with a search for lower electronic states, 2 runs (123 to 125 atoms): 273 to 530 s each on 16 vCPUs (Intel Xeon).", "optB88-vdW single point on a slab in our DFT code, with a search for lower electronic states, 2 runs (123 to 125 atoms): 191 to 222 s each on 16 vCPUs (Intel Xeon).", "RPBE single point on a slab in our DFT code, with a search for lower electronic states, 2 runs (123 to 125 atoms): 90 to 150 s each on 16 vCPUs (Intel Xeon).", "rev-vdW-DF2 force constants of an adsorbate by finite differences in our DFT code (125 atoms): 159 s on 16 vCPUs (AMD EPYC)."]}